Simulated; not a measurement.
{"formula": "Sc3Mg2Rh", "space_group": "Cmmm", "property": "plasma frequency and Fermi velocity", "method": {"name": "r²SCAN", "program": "The DFT code and BoltzTraP2 26.3.1", "known_error": "In our tests on 28 metals, its plasma frequencies missed the measured ones by 13% in the median and were mostly too high, most of all in the magnets Fe and FeSn, at 1.7 and 2.6 times the measured."}, "notes": ["BoltzTraP2 interpolated the bands from 972 irreducible k-points. The sums over the Fermi surface are at 300 K, without spin–orbit coupling. The plasma frequency is Drude's, unscreened. All electrons are taken to have one mean free path λ, which isn't calculated. Correlations that make electrons heavier are left out."], "values": {"plasma_frequency_eV": 2.62, "rms_fermi_velocity_1e5_m_per_s": 3.01, "resistivity_times_mean_free_path_1e-16_ohm_m2": 23.6, "lowest_plasma_frequency_eV": 2.32, "highest_plasma_frequency_eV": 2.79, "resistivity_times_mean_free_path_along_best_axis_1e-16_ohm_m2": 20.6, "resistivity_times_mean_free_path_along_worst_axis_1e-16_ohm_m2": 30.6}, "structure": {"cell": {"a": 4.749, "b": 14.179, "c": 7.394}, "sites": [["Sc", "4k", 0, 0, 0.2756], ["Sc", "8n", 0, 0.3245, 0.2873], ["Mg", "2b", 0.5, 0, 0], ["Mg", "2c", 0.5, 0, 0.5], ["Mg", "4i", 0, 0.1658, 0], ["Rh", "4j", 0, 0.1594, 0.5]], "relaxed_in": "r²SCAN", "starting_structure": "a calculated one from the Alexandria database"}, "ground_state": {"method": "r²SCAN", "program": "dft", "energy_above_hull_meV_per_atom": 11, "magnetic_order": "none"}, "notes_on_the_results": {"notes": ["The plasma frequency is 2.79 eV along a, 2.72 along c and 2.32 along b, with a root mean square of 2.62. On their own k-mesh, these sums have 0.60 states per eV and atom at the Fermi level.", "The resistivity times λ is 20.6 × 10⁻¹⁶ Ω m² along c, 21.9 along a and 30.6 along b, with a harmonic mean of 23.6."]}, "run_times": {"this_property": ["r²SCAN single point with band energies, 7 runs (12 atoms, 192 k-points): from 12 s (bands at 70 k-points) to 31 s (bands at 972 k-points) on 16 vCPUs (AMD EPYC), summing to 2.1 min.", "BoltzTraP2, band interpolation and Boltzmann transport, 4 runs (12 atoms, 7 bands): from 3 s (70 irreducible k-points) to 8 s (972 irreducible k-points) on 4 vCPUs (AMD EPYC), summing to 18 s.", "Together these used 35 vCPU-minutes."]}}